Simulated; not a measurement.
{"material": "amorphous Ta₀.₉Al₀.₁O₂.₀₆N₀.₂₃ on GaN", "family": "amorphous insulators on GaN and silicon carbide", "design": {"channel": "GaN", "host": "Ta", "guest": "Al", "share": 0.1, "nitrogen": 0.1}, "what": "one cell of amorphous Ta₀.₉Al₀.₁O₂.₀₆N₀.₂₃", "formula": "Al3Ta28N7O64", "method": "Quenched from the melt with the learned potential PET-MAD, which also gave the vibrations, and relaxed with its cell in r²SCAN (our DFT code). The gap with vibrations is from one snapshot, so its difference from the gap at rest is noisy. A gap is at Γ. It passes over one filled level for every 20 anions, and up to as many empty ones that are spread over fewer than ten atoms. The optical permittivity is from r²SCAN in VASP.", "check_against_measurements": {"summary": "Barriers for holes were compared with 18 photoemission values from three groups, mostly of simple oxides on GaN. A change of insulator within one group's values was 0.63 eV off, against 1.03 eV for predicting no change, but among the metal oxides alone it was hardly better than predicting no change. Barriers for electrons failed the same check (1.6 eV off, no better than no change), and oxynitrides, the interface's own dipole and the other properties are unchecked.", "properties": {"barrier for holes": {"bar": "missed, with an error in a change of 0.63 eV, where 0.5 was allowed and predicting no change gives 1.03", "least_change_taken_as_resolved": "0.65 eV"}}, "failed": {"barrier for electrons": "an error in a change of 1.63 eV, against a bar of 0.50 and 1.60 for predicting no change"}}, "known_limit": "Against 12 measured cases on GaN and SiC, ten of this method's conduction edges were within about 0.8 eV, as often high as low. MgO's was about 3 eV too low, and that of an oxide of Al and Ti 1.5 eV too high. So a change in the barrier for electrons between insulators was no better than predicting none.", "caveats": ["By our own rule, a cell is partly crystallised if its cations' strongest Bragg peak is over half a perfect crystal's. Glassy ones have 0.15 to 0.4 of it, and some lie between.", "The hybrid's gaps of these glasses can miss those of real films by about 2 eV either way. Silica's is 9.9 eV against a measured 8.9 (Afanas'ev and Stesmans, 2000), and MgO's barriers on GaN are 2.3 eV for holes and 0.1 for electrons, against a measured 1.2 and 2.8 (Supardan and colleagues, 2019)."], "quench_ps": 13.8, "partly_crystallised": false, "density_g_cm3": 7.201, "optical_permittivity_zz": 4.341, "gap_ev": {"r2scan": 3.57, "hse06": 4.478, "dielectric_dependent_pbe0": 5.072, "dielectric_dependent_pbe0_with_vibrations": 4.925}, "cations": {"Al": {"anions_around": 4.333, "median_bond_angstrom": 1.798}, "Ta": {"anions_around": 5.464, "median_bond_angstrom": 1.948}}, "largest_force_left_ev_angstrom": 0.032, "structure_from_learned_potential": {"lattice_angstrom": [[11.46, 0.0, 0.0], [0.0, 11.46, 0.0], [0.0, 0.0, 11.46]], "sites_fractional": [["O", 0.2657, 0.7596, 0.9975], ["O", 0.2917, 0.1428, 0.8471], ["O", 0.1356, 0.8602, 0.3459], ["O", 0.019, 0.0712, 0.2742], ["Ta", 0.4035, 0.4283, 0.8784], ["Ta", 0.5443, 0.9011, 0.3546], ["N", 0.1714, 0.7308, 0.5182], ["Ta", 0.6019, 0.0147, 0.6458], ["O", 0.8674, 0.3783, 0.811], ["O", 0.6236, 0.4881, 0.2387], ["Ta", 0.6878, 0.1923, 0.0699], ["O", 0.7012, 0.604, 0.8707], ["O", 0.21, 0.2908, 0.3396], ["O", 0.0801, 0.0437, 0.6028], ["O", 0.7216, 0.6862, 0.1631], ["Ta", 0.5633, 0.6783, 0.7943], ["Ta", 0.2994, 0.6359, 0.0944], ["Ta", 0.8439, 0.0233, 0.3017], ["N", 0.2426, 0.2492, 0.0682], ["Ta", 0.5689, 0.9279, 0.9189], ["O", 0.4998, 0.5226, 0.7802], ["O", 0.2114, 0.9724, 0.1166], ["O", 0.2702, 0.5593, 0.3933], ["Al", 0.4398, 0.1319, 0.9038], ["O", 0.0403, 0.5009, 0.535], ["O", 0.7525, 0.9665, 0.618], ["O", 0.4051, 0.7069, 0.5081], ["O", 0.7292, 0.9274, 0.9731], ["N", 0.5513, 0.7635, 0.9651], ["N", 0.2463, 0.3953, 0.8473], ["O", 0.5172, 0.4866, 0.4413], ["N", 0.7886, 0.095, 0.1599], ["O", 0.5565, 0.9031, 0.1806], ["Ta", 0.5579, 0.6354, 0.4822], ["N", 0.9792, 0.841, 0.9923], ["O", 0.9315, 0.716, 0.5845], ["O", 0.0134, 0.3015, 0.9613], ["O", 0.8751, 0.1636, 0.6852], ["O", 0.1596, 0.7335, 0.7768], ["N", 0.5903, 0.7485, 0.3595], ["Ta", 0.7562, 0.2499, 0.5082], ["Ta", 0.2038, 0.0576, 0.718], ["Ta", 0.2786, 0.7362, 0.3825], ["Al", 0.2584, 0.9142, 0.9804], ["O", 0.9426, 0.9212, 0.7367], ["O", 0.4444, 0.6647, 0.1798], ["O", 0.385, 0.4021, 0.2267], ["Ta", 0.5763, 0.7468, 0.1317], ["O", 0.276, 0.913, 0.6672], ["Ta", 0.9154, 0.021, 0.6054], ["Ta", 0.8804, 0.5576, 0.5239], ["O", 0.7533, 0.1961, 0.9087], ["O", 0.3761, 0.8683, 0.3449], ["O", 0.6714, 0.2902, 0.3838], ["O", 0.5179, 0.9591, 0.52], ["O", 0.4722, 0.2848, 0.9104], ["O", 0.4036, 0.531, 0.0024], ["O", 0.4006, 0.9682, 0.9467], ["Ta", 0.2042, 0.5044, 0.5313], ["Ta", 0.3017, 0.2184, 0.4573], ["O", 0.2528, 0.3525, 0.5508], ["O", 0.266, 0.0774, 0.3675], ["O", 0.1606, 0.9445, 0.8604], ["Al", 0.7448, 0.5764, 0.2694], ["O", 0.0507, 0.352, 0.1897], ["O", 0.5771, 0.2603, 0.1729], ["O", 0.2297, 0.7021, 0.2296], ["O", 0.8593, 0.1323, 0.4545], ["Ta", 0.0258, 0.821, 0.8388], ["O", 0.79, 0.3276, 0.0845], ["O", 0.5656, 0.0908, 0.0019], ["O", 0.8819, 0.894, 0.2109], ["O", 0.4096, 0.7333, 0.7659], ["O", 0.6126, 0.6719, 0.6345], ["O", 0.7409, 0.5884, 0.4285], ["O", 0.6025, 0.8658, 0.766], ["Ta", 0.0133, 0.7767, 0.4589], ["O", 0.5252, 0.0631, 0.7883], ["O", 0.0823, 0.1719, 0.7937], ["Ta", 0.9058, 0.2192, 0.849], ["O", 0.4478, 0.2539, 0.4103], ["Ta", 0.1759, 0.264, 0.9146], ["O", 0.9445, 0.6759, 0.816], ["O", 0.2977, 0.1368, 0.6077], ["O", 0.8398, 0.3856, 0.5262], ["O", 0.9577, 0.6562, 0.3748], ["O", 0.8169, 0.5509, 0.6707], ["Ta", 0.2757, 0.7447, 0.6682], ["Ta", 0.5307, 0.3694, 0.2939], ["Ta", 0.8745, 0.9566, 0.044], ["Ta", 0.1627, 0.0016, 0.268], ["O", 0.9226, 0.5258, 0.9889], ["Ta", 0.2208, 0.3584, 0.1858], ["O", 0.1967, 0.5084, 0.1053], ["O", 0.9348, 0.0797, 0.9562], ["O", 0.6916, 0.9887, 0.359], ["O", 0.2779, 0.5692, 0.6576], ["O", 0.8688, 0.4999, 0.2318], ["Ta", 0.8488, 0.5458, 0.8378], ["O", 0.9262, 0.9253, 0.4562], ["Ta", 0.9243, 0.4143, 0.1088], ["O", 0.6395, 0.172, 0.6036]]}, "structure_after_r2scan": {"lattice_angstrom": [[11.448, -0.042, -0.005], [-0.042, 11.42, 0.249], [-0.005, 0.249, 11.064]], "sites_fractional": [["O", 0.2616, 0.7499, 0.9926], ["O", 0.2927, 0.1356, 0.8613], ["O", 0.1208, 0.9048, 0.3229], ["O", 0.0079, 0.1003, 0.2504], ["Ta", 0.4059, 0.4213, 0.9014], ["Ta", 0.5467, 0.9038, 0.343], ["N", 0.1795, 0.7523, 0.4888], ["Ta", 0.6073, 0.0087, 0.6487], ["O", 0.8756, 0.3794, 0.8078], ["O", 0.606, 0.5281, 0.2262], ["Ta", 0.6796, 0.2003, 0.056], ["O", 0.6904, 0.5815, 0.8709], ["O", 0.2051, 0.3285, 0.3869], ["O", 0.0874, 0.0733, 0.5933], ["O", 0.7369, 0.6975, 0.1601], ["Ta", 0.554, 0.6763, 0.8019], ["Ta", 0.288, 0.6308, 0.1049], ["Ta", 0.8436, 0.041, 0.2951], ["N", 0.2154, 0.2207, 0.1118], ["Ta", 0.5693, 0.9132, 0.9401], ["O", 0.4812, 0.5205, 0.7864], ["O", 0.2104, 0.9758, 0.1041], ["O", 0.2789, 0.5548, 0.3873], ["Al", 0.4441, 0.1213, 0.9086], ["O", 0.0453, 0.4902, 0.5137], ["O", 0.7612, 0.9705, 0.6294], ["O", 0.4097, 0.6991, 0.5055], ["O", 0.7345, 0.9165, 0.9719], ["N", 0.5453, 0.7408, 0.9749], ["N", 0.2475, 0.3838, 0.8822], ["O", 0.521, 0.4816, 0.4455], ["N", 0.7835, 0.1054, 0.1472], ["O", 0.5607, 0.882, 0.1585], ["Ta", 0.5644, 0.6311, 0.4836], ["N", 0.9865, 0.8343, 0.9971], ["O", 0.9587, 0.717, 0.5662], ["O", 0.0121, 0.2928, 0.9741], ["O", 0.8774, 0.172, 0.677], ["O", 0.1533, 0.7195, 0.7754], ["N", 0.5928, 0.7498, 0.3535], ["Ta", 0.759, 0.2575, 0.5107], ["Ta", 0.2027, 0.0518, 0.7201], ["Ta", 0.2936, 0.7338, 0.3652], ["Al", 0.2596, 0.9045, 0.9801], ["O", 0.9618, 0.9275, 0.7303], ["O", 0.4157, 0.6704, 0.2101], ["O", 0.3789, 0.3941, 0.2319], ["Ta", 0.5761, 0.7142, 0.1493], ["O", 0.2539, 0.9062, 0.658], ["Ta", 0.9239, 0.0295, 0.5982], ["Ta", 0.895, 0.5658, 0.5111], ["O", 0.7509, 0.1913, 0.8956], ["O", 0.3789, 0.8797, 0.3317], ["O", 0.6758, 0.3091, 0.3805], ["O", 0.528, 0.9503, 0.5165], ["O", 0.4804, 0.2754, 0.9243], ["O", 0.403, 0.5271, 0.0243], ["O", 0.4026, 0.9546, 0.9517], ["Ta", 0.2088, 0.4727, 0.5158], ["Ta", 0.3151, 0.2172, 0.4781], ["O", 0.2827, 0.3393, 0.59], ["O", 0.2597, 0.1094, 0.3607], ["O", 0.1636, 0.9408, 0.8588], ["Al", 0.7532, 0.5792, 0.2656], ["O", 0.0402, 0.3455, 0.2131], ["O", 0.5819, 0.2828, 0.1679], ["O", 0.1998, 0.7077, 0.2276], ["O", 0.8593, 0.142, 0.4466], ["Ta", 0.0268, 0.8111, 0.8367], ["O", 0.7851, 0.3395, 0.0598], ["O", 0.5631, 0.0811, 0.0169], ["O", 0.8857, 0.9027, 0.2195], ["O", 0.4034, 0.731, 0.7527], ["O", 0.6146, 0.6656, 0.6384], ["O", 0.7425, 0.5897, 0.4268], ["O", 0.6, 0.8534, 0.7765], ["Ta", 0.0202, 0.7913, 0.4219], ["O", 0.5348, 0.0537, 0.7978], ["O", 0.086, 0.1742, 0.7995], ["Ta", 0.9087, 0.2189, 0.846], ["O", 0.456, 0.2558, 0.4129], ["Ta", 0.1752, 0.2453, 0.9371], ["O", 0.9179, 0.6914, 0.8172], ["O", 0.3273, 0.1173, 0.6209], ["O", 0.8417, 0.3918, 0.5306], ["O", 0.9509, 0.665, 0.3519], ["O", 0.827, 0.5616, 0.664], ["Ta", 0.2666, 0.7364, 0.6555], ["Ta", 0.5303, 0.3804, 0.2928], ["Ta", 0.8793, 0.9457, 0.0447], ["Ta", 0.1599, 0.0456, 0.2418], ["O", 0.9352, 0.5276, 0.9857], ["Ta", 0.2064, 0.3533, 0.2101], ["O", 0.1867, 0.4979, 0.1162], ["O", 0.937, 0.0746, 0.9536], ["O", 0.6886, 0.9969, 0.3474], ["O", 0.2525, 0.5649, 0.6414], ["O", 0.8597, 0.4825, 0.2335], ["Ta", 0.8422, 0.544, 0.8349], ["O", 0.9277, 0.9337, 0.4548], ["Ta", 0.9242, 0.4077, 0.1047], ["O", 0.6388, 0.1696, 0.6015]]}, "run_times": ["r²SCAN and HSE06 on the channel's crystal in our DFT code (4 atoms): 11 s on 16 vCPUs (Intel Xeon).", "melt, quench and vibrations of the glass with PET-MAD, 6 runs (102 atoms): 1,990 to 2,367 s each on 4 vCPUs (AMD EPYC).", "r²SCAN relaxation of the glass in our DFT code, 6 runs (102 atoms): 331 to 698 s each on 16 vCPUs (Intel Xeon).", "levels of the glass in our DFT code, once with HSE06 and twice with dielectric-dependent PBE0, 6 runs (102 atoms): 320 to 874 s each on 16 vCPUs (Intel Xeon).", "melt and quench of the insulator on the channel with PET-MAD, 10 runs (282 atoms): 1,051 to 4,393 s each on 16 vCPUs (AMD EPYC, Intel Xeon).", "r²SCAN relaxation of the stack in our DFT code, 10 runs (372 atoms): 509 to 1,894 s each on 16 vCPUs (Intel Xeon)."]}